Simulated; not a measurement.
{"formula": "Ba5Ag2Ga", "space_group": "I4/mcm", "property": "plasma frequency and Fermi velocity", "method": {"name": "r²SCAN", "program": "The DFT code and BoltzTraP2 26.3.1", "known_error": "In our tests on 28 metals, its plasma frequencies missed the measured ones by 13% in the median and were mostly too high, most of all in the magnets Fe and FeSn, at 1.7 and 2.6 times the measured."}, "notes": ["BoltzTraP2 interpolated the bands from 657 irreducible k-points. The sums over the Fermi surface are at 300 K, without spin–orbit coupling. The plasma frequency is Drude's, unscreened. All electrons are taken to have one mean free path λ, which isn't calculated. Correlations that make electrons heavier are left out.", "These are the figures of the magnetic order that is given, and can change much with that order."], "caution": "The crystal's structure or ground state is in some doubt; see the notes after the results.", "values": {"plasma_frequency_eV": 1.6, "rms_fermi_velocity_1e5_m_per_s": 2.31, "resistivity_times_mean_free_path_1e-16_ohm_m2": 48.1, "lowest_plasma_frequency_eV": 1.38, "highest_plasma_frequency_eV": 1.7, "resistivity_times_mean_free_path_along_best_axis_1e-16_ohm_m2": 43.7, "resistivity_times_mean_free_path_along_worst_axis_1e-16_ohm_m2": 60.5, "spin_polarisation_of_current_percent": -10}, "structure": {"cell": {"a": 8.897, "c": 16.371}, "sites": [["Ba", "4c", 0, 0, 0], ["Ba", "16l", 0.1757, 0.6757, 0.1461], ["Ag", "8h", 0.3875, 0.8875, 0], ["Ga", "4a", 0, 0, 0.25]], "relaxed_in": "r²SCAN", "starting_structure": "a calculated one from the Alexandria database"}, "ground_state": {"method": "r²SCAN", "program": "dft", "energy_above_hull_meV_per_atom": 23, "magnetic_order": "ferromagnetic", "kind_of_order_is_decided_in_this_method": false}, "notes_on_the_results": {"notes": ["The plasma frequency is 1.70 eV in the ab plane and 1.38 along c, with a root mean square of 1.60.", "The resistivity times λ is 43.7 × 10⁻¹⁶ Ω m² in the ab plane and 60.5 along c, with a harmonic mean of 48.1.", "The mean plasma frequency is 1.08 eV for the majority spin and 1.18 eV for the minority spin, which add in squares. In these sums the two spins have 0.40 and 0.34 states per eV and atom, with root-mean-square velocities of 2.10 and 2.53 × 10⁵ m/s. With one relaxation time, the current's spin polarisation is 10%, in favour of the minority spin.", "The remaining notes are on the crystal's structure and ground state.", "The magnetic order is undecided, since no order with opposed spins was tried. DFT often gives a metal weak moments that the real one lacks, so this one's may not be real."]}, "run_times": {"this_property": ["r²SCAN single point with band energies, 9 runs (16 atoms, 147 k-points, spin-polarised): from 29 s (bands at 20 k-points) to 3.3 min (bands at 320 k-points) on 16 vCPUs, summing to 17 min.", "BoltzTraP2, band interpolation and Boltzmann transport, 5 runs (16 atoms): from 5 s (20 bands, 20 irreducible k-points) to 15 s (22 bands, 657 irreducible k-points) on 4 vCPUs (AMD EPYC), summing to 38 s.", "Together these used 4.6 vCPU-hours."]}}